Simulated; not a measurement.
{"formula": "MgRh3Ge7", "space_group": "R-3c", "property": "electric field gradients and quadrupole couplings", "method": {"name": "r²SCAN", "program": "dft", "known_error": "In our tests on 74 crystals, 83 quadrupole couplings of various elements lay typically 10% from the measured ones, and within 25% four times in five, though small ones can be far off."}, "notes": ["The gradients are for atoms at rest. Vzz is the tensor's principal value of largest size. A coupling is the size of eQVzz/h, for the isotope's tabulated quadrupole moment Q (Stone, IAEA, INDC(NDS)-0833, 2021). A site's number counts its element's sites in the structure's order."], "caution": "Some of these results are doubtful; see the notes after them.", "structure": {"cell": {"a": 7.807, "c": 20.629}, "sites": [["Mg", "6b", 0, 0, 0], ["Rh", "18e", 0.3226, 0, 0.25], ["Ge", "6a", 0, 0, 0.25], ["Ge", "36f", 0.0136, 0.2085, 0.1363]], "relaxed_in": "r²SCAN", "starting_structure": "a calculated one from the Alexandria database"}, "values": {"sites": {"Mg": {"Vzz_1e21_V_per_m2": 0.47, "asymmetry": 0.0, "Vzz_axis": "along c", "isotope": "25Mg", "quadrupole_coupling_size_MHz": 2.24, "highest_NQR_line_MHz": 0.672}, "Rh": {"Vzz_1e21_V_per_m2": -1.31, "asymmetry": 0.88}, "Ge1": {"Vzz_1e21_V_per_m2": 11.1, "asymmetry": 0.0, "isotope": "73Ge", "quadrupole_coupling_size_MHz": 52.6, "highest_NQR_line_MHz": 8.77}, "Ge2": {"Vzz_1e21_V_per_m2": 10.5, "asymmetry": 0.23, "isotope": "73Ge", "quadrupole_coupling_size_MHz": 49.6, "highest_NQR_line_MHz": 8.24}}}, "ground_state": {"method": "r²SCAN", "program": "dft", "energy_above_hull_meV_per_atom": 88, "magnetic_order": "none"}, "notes_on_the_results": {"notes": ["At Rh, Ge1 and Ge2, a coarser mesh of k-points may change the gradient by up to a quarter, or by 0.04 × 10²¹ V/m² where it is small.", "Where the asymmetry is near 1, Vzz's sign and axis say little."]}, "run_times": {"this_property": ["r²SCAN single point with electric field gradients, 2 runs (22 atoms): 8 s (320 k-points) and 32 s (8×8×8 k-mesh) on 16 vCPUs."]}}